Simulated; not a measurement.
{"step": "Ti(NH2)Cl4* → Ti(HCl)(NH)Cl3*", "face": "TiN(100)", "about": "Part of a network of reactions for the thermal atomic layer deposition of TiN on itself. The slab was cut from the crystal at rev-vdW-DF2's lattice (a = 4.230 Å), and is 6.4 Å thick, with its lowest 50% of atoms held and N and Ti outermost. In rev-vdW-DF2 it had the lowest surface energy of 6 endings with the film's own formula, of 6 low-index faces that aren't polar, each in its smallest cell. In rev-vdW-DF2's tests of this slab with Cl, CO and an adatom, a finer k-mesh than the energies' moved an energy of adsorption by up to 0.03 eV (1.4%), a wider cell (where the site was the same) by 0.010 eV (0.5%), and more held layers by 0.12 eV (6.2%), where the percentages are of those energies' mean size. Its low work function can bring the program's warning of density in the vacuum, but 7.5 Å more vacuum moved the energies of NH₃, NH₂ and Br by under 0.001 eV (0.1% of their binding). Vibrations are taken on a rigid slab, so by the reduced mass the stretch of a bond to one of its N, other than H's, can be a quarter or more too low.", "method": "Plane-wave PAW DFT in our DFT code. rev-vdW-DF2 made the structures and vibrations, from starts that learned potentials proposed, and r²SCAN+rVV10, optB88-vdW and RPBE are single points on those structures. optB88-vdW is close kin to rev-vdW-DF2, so their agreement shows little, and RPBE has no dispersion, so it binds large fragments too weakly. A star marks what is adsorbed. Each fragment is alone in its cell on a clean face, where a film that grows is crowded and rough. Energies are electronic, with no zero-point energy unless they say so. The slab is Ti48N48, with its lowest 48 atoms held, in a cell of 1.07 nm² by 25 Å, with a dipole correction. Its k-mesh is 2×2 shifted for structures and 3×3 for energies, which are extrapolated from a Gaussian smearing of 0.2 eV. Each energy had a search for lower electronic states. rev-vdW-DF2's also tested for a magnet, and the other methods have spin only where it found one. Wavenumbers are with the slab held still, so by the reduced mass the stretch of a bond to one of its atoms is too low, by up to about half where that atom is much the lighter. Reactants and products are each at their lowest found, and apart, from runs that aren't among those timed here. Atoms count as bonded within 1.22 times the sum of their covalent radii plus 0.1 Å, and hollows of different stacking aren't told apart.", "search": "The learned potential PET-MAD began 18 scans and 40 guesses with the bonds half made, and refined the lowest, which it also tried at 24 other places. Another learned potential climbed from 32 copies of the lowest tops. DFT tried 1 of the lowest paths, and a lower one may exist. Moves between sites and conformers are taken to be faster than the step. One calculator jumped between all these structures, which is the likely cause of any warning on its trajectory's energy.", "known_errors": ["Against 15 barriers of small molecules on Ru, Rh, Ir and NiAl, derived from measurements (three are those of functionals that match molecular beams, one of them RPBE), the mean absolute error was 0.41 eV (46% of the mean size) in rev-vdW-DF2, 0.50 (55%) in r²SCAN+rVV10, 0.35 (39%) in optB88-vdW and 0.16 (18%) in RPBE. On average rev-vdW-DF2 put the 7 from the gas 0.56 eV (77%) too low, the 5 splittings on the surface 0.29 eV (31%) too low and the 3 recombinations 0.28 eV (22%) too high. In rev-vdW-DF2, 29 differences between them of over 0.2 eV (0.87 on average) were 58% off, and 86% had the right sign. So rev-vdW-DF2 missed our pass mark (0.2 eV and 25%, with differences under 50% off and 85% right in sign). RPBE met it. Trends between faces are barely tested. No measured case had a halogen, a precursor or a large ligand, or was on Mo or a silicide.", "In all 26 whole reactions that were checked against tabulated enthalpies (of metal halides, carbonyls and RuO₄), all four methods put the way from the gaseous precursor to the film too far uphill, by a mean 1.6 to 1.9 eV a molecule (47% to 57% of the mean size). Their spread doesn't show this error, and how it's shared among the steps is unknown.", "A random 162 steps were searched again on PET-MAD alone, about three times as hard and from another seed. In rev-vdW-DF2 its top was over 0.1 eV lower (about 14% of a typical barrier) in 24, and that much higher in 11. Only 10 of the lower ones were converged saddles that lead to the products, and those were at most 0.5 eV lower.", "As a test of the program alone, VASP made r²SCAN+rVV10 single points on the same structures for 1099 steps of smaller fragments without spin. Its barriers differed from our DFT code's by a mean 0.004 eV (0.6% of their mean size), and by at most 0.03."], "outcome": "The top is a saddle that was converged on DFT's forces, with a negative curvature along its mode. DFT relaxations from its two sides gave the structures before and after it. Those could stop at 0.05 eV/Å, so either may be a shelf and no true minimum.", "top_above_the_reactants_eV": {"rev-vdW-DF2": 1.37, "r²SCAN+rVV10": 1.48, "optB88-vdW": 1.39, "RPBE": 1.31, "range": "0.17 eV, 12% of their mean size (0.11 eV without RPBE)"}, "reaction_energy_eV": {"rev-vdW-DF2": 1.28, "r²SCAN+rVV10": 1.38, "optB88-vdW": 1.29, "RPBE": 1.2, "range": "0.18 eV, 14% of their mean size (0.10 eV without RPBE)", "signs": "agree"}, "rates": {"about": "By transition-state theory, at kT/h over the highest in free energy of the top and the two sides, with no tunnelling, diffusion or count of equivalent paths. Where two fragments meet, a constant is per site, and is to be multiplied by both coverages. The adsorbate's atoms vibrate harmonically on a rigid slab, with imaginary modes and those under 50 cm⁻¹ raised to that, which understates the entropy of what is loosely bound.", "°C": [200, 300, 400], "forward": {"rev-vdW-DF2_zero_point_change_to_the_top_eV": -0.17, "rev-vdW-DF2_prefactor_over_the_top_at_300_°C_per_s": "4.2e+13", "log10_rate_constant_per_s": {"rev-vdW-DF2": [0.8, 3.1, 4.7], "r²SCAN+rVV10": [-0.4, 2.1, 3.9], "optB88-vdW": [0.5, 2.9, 4.6], "RPBE": [1.3, 3.5, 5.1], "range": [1.7, 1.4, 1.2], "range_without_RPBE": [1.2, 1.0, 0.8]}}, "backward": {"rev-vdW-DF2_zero_point_change_to_the_top_eV": -0.02, "rev-vdW-DF2_prefactor_over_the_top_at_300_°C_per_s": "2.8e+12", "log10_rate_constant_per_s": {"rev-vdW-DF2": [11.7, 11.8, 11.9], "r²SCAN+rVV10": [11.6, 11.8, 11.9], "optB88-vdW": [11.6, 11.7, 11.9], "RPBE": [11.4, 11.6, 11.8], "range": [0.3, 0.2, 0.1], "range_without_RPBE": [0.1, 0.1, 0.0]}}}, "in_rev-vdW-DF2": {"apart": {"Ti(NH2)Cl4*": "Ti to 1 N and 4 Ti; Cl to 1 Ti (×3); N to 1 Ti", "Ti(HCl)(NH)Cl3*": "Ti to 1 N and 4 Ti; Cl to 1 Ti (×3); N to 1 Ti"}, "along_the_path": {"before": {"eV_against_the_top_on_the_structures_mesh": -1.38, "parting_N6–H8_Å": 1.02, "forming_Cl4–H8_Å": 3.11, "bonded": "Ti to 1 N and 4 Ti; Cl to 1 Ti (×3); N to 1 Ti"}, "top": {"eV_against_the_top_on_the_structures_mesh": 0.0, "parting_N6–H8_Å": 2.15, "forming_Cl4–H8_Å": 1.31, "bonded": "Ti to 1 N and 4 Ti; Cl to 1 Ti (×3); N to 1 Ti"}, "after": {"eV_against_the_top_on_the_structures_mesh": -0.09, "parting_N6–H8_Å": 3.66, "forming_Cl4–H8_Å": 1.3, "bonded": "Ti to 1 N and 4 Ti; Cl to 1 Ti (×3); N to 1 Ti"}}, "at_the_top": {"bonds_to_the_slab_Å": {"Ti1–N(s)": [1.99], "Ti1–Ti(s)": [2.83, 3.06, 3.06, 3.16], "Cl2–Ti(s)": [2.48], "Cl3–Ti(s)": [2.49], "Cl5–Ti(s)": [2.47], "N6–Ti(s)": [2.03]}, "own_bonds_Å": {"Ti1–Cl2": 2.42, "Ti1–Cl3": 2.5, "Ti1–Cl4": 2.86, "Ti1–Cl5": 2.43, "Ti1–N6": 1.86, "N6–H7": 1.02, "Cl4–H8": 1.31}, "bader_charge_e": -1.11, "bader_charges_e": {"Ti1": 1.8, "Cl2": -0.65, "Cl3": -0.68, "Cl4": -0.31, "Cl5": -0.66, "N6": -1.27, "H7": 0.35, "H8": 0.31}, "work_function_eV": {"clean": 3.17, "with_it": 4.29}, "d_band_centre_of_the_bonded_atoms_when_clean_eV": 0.79, "largest_move_of_a_slab_atom_Å": 0.25, "wavenumbers_cm-1": "143i 54 68 84 100 108 117 152 165 184 200 207 215 240 246 307 319 339 444 453 654 703 2584 3390", "structure_Å": "Ti1 0.00 0.00 2.10; Cl2 -0.62 2.32 2.45; Cl3 -2.43 -0.47 2.49; Cl4 0.40 -0.02 4.94; Cl5 0.30 -2.39 2.44; N6 1.82 0.40 2.11; H7 2.59 0.81 2.64; H8 1.46 -0.12 4.17; Ti(s) -2.32 -0.46 0.00; Ti(s) 0.25 -2.19 -0.02; Ti(s) -0.60 2.12 -0.02; Ti(s) 1.95 0.39 0.09; N(s) -0.17 -0.03 0.12"}}, "run_times": ["a search for a fragment's poses with the learned potential PET-MAD (104 atoms): 506 s on 16 vCPUs (AMD EPYC).", "a search for a step's saddles with the learned potential PET-MAD (104 atoms): 1,389 s on 16 vCPUs (Intel Xeon).", "rev-vdW-DF2 search for a saddle and its ends in our DFT code, with the learned potential PET-MAD choosing the steps (104 atoms): 964 s on 16 vCPUs (Intel Xeon).", "rev-vdW-DF2 relaxation of a slab in our DFT code (96 atoms): 72 s on 16 vCPUs (Intel Xeon).", "rev-vdW-DF2 single point on a slab in our DFT code, with a search for lower electronic states, 3 runs (96 to 104 atoms): 53 to 1,373 s each on 16 vCPUs (AMD EPYC, Intel Xeon).", "r²SCAN+rVV10 single point on a slab in our DFT code, with a search for lower electronic states, 2 runs (96 to 104 atoms): 141 to 142 s each on 16 vCPUs (AMD EPYC).", "optB88-vdW single point on a slab in our DFT code, with a search for lower electronic states, 2 runs (96 to 104 atoms): 53 to 166 s each on 16 vCPUs (AMD EPYC, Intel Xeon).", "RPBE single point on a slab in our DFT code, with a search for lower electronic states, 2 runs (96 to 104 atoms): 58 to 125 s each on 16 vCPUs (AMD EPYC, Intel Xeon).", "searches for saddles and their ends with a learned potential, and not DFT (104 atoms): 21 s on one shared H100.", "rev-vdW-DF2 force constants of an adsorbate by finite differences in our DFT code, 2 runs (104 atoms): 467 to 834 s each on 16 vCPUs (Intel Xeon)."]}